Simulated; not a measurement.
{"formula": "Li3Ta7O19", "space_group": "P6_3/m", "property": "band gap under pressure", "method": {"name": "r²SCAN, from cells of slightly less and more volume with the shape and atoms relaxed, at 0 K", "program": "dft", "known_error": "In our tests of r²SCAN on nine mostly stiff crystals without moments, the gap's dE/d ln V was on average 1.0 eV from the measured one and its dE/dP 7 meV per GPa, though a soft crystal's error per GPa can be many times that."}, "notes": ["The slopes leave out spin–orbit coupling, which can change them.", "The remaining notes are on the crystal's structure and ground state.", "In a wide-gap oxide of Ti, V, Nb, Ta, Mo or W, the gap in r²SCAN is typically 0 to 15% below the measured edge of absorption, by our tests."], "caution": "Some of these results are doubtful; see the notes after them.", "structure": {"cell": {"a": 6.243, "c": 19.921}, "sites": [["Li", "6g", 0.5, 0, 0], ["Ta", "2b", 0, 0, 0], ["Ta", "12i", 0.0289, 0.3341, 0.155], ["O", "4e", 0, 0, 0.1639], ["O", "4f", "1/3", "2/3", 0.1407], ["O", "6h", 0.0708, 0.3627, 0.25], ["O", "12i", 0.0558, 0.2903, 0.0547], ["O", "12i", 0.088, 0.4217, 0.6496]], "relaxed_in": "r²SCAN", "starting_structure": "a calculated one from the Materials Project"}, "values": {"gap_slope_with_pressure_meV_per_GPa": 17.0, "gap_slope_with_log_volume_eV": -3.4, "least_direct_gap_slope_with_log_volume_eV": -4.72, "hydrostatic_bulk_modulus_GPa": 201}, "ground_state": {"method": "r²SCAN", "program": "dft", "energy_above_hull_meV_per_atom": 66, "band_gap_eV": 3.41, "band_gap_with_spin_orbit_eV": 3.32, "magnetic_order": "none"}, "notes_on_the_results": {"notes": ["With 2% less and more volume (steps of 0.02 in ln V), and the shape and atoms relaxed, the pressure changes by +4.15 and −3.87 GPa, which is a bulk modulus of 201 GPa. Each 1% of volume changes a by 0.31% and c by 0.37%.", "The r²SCAN gap changes by +71 meV when squeezed and by −65 meV when stretched, so dE/d ln V is −3.40 eV and dE/dP is 17.0 meV per GPa.", "The least direct gap changes by +96 meV when squeezed and by −93 meV when stretched, so its dE/d ln V is −4.72 eV and its dE/dP is 23.5 meV per GPa.", "In this method a strain lowers the structure's energy, so it is mechanically unstable, and these results are for it with its symmetry kept."]}, "run_times": {"this_property": ["r²SCAN relaxation in a fixed cell, 7 runs (58 atoms, 72 k-points): from 29 s (3 steps) to 46 s (5 steps) on 16 vCPUs (AMD EPYC), summing to 4.1 min.", "r²SCAN single point with band energies, 3 runs (58 atoms, 32 k-points, bands at 24 k-points): 17 to 20 s each on 16 vCPUs (AMD EPYC), summing to 56 s.", "Together these used 81 vCPU-minutes."]}}